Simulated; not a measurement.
{"reaction": "Hf(CF3)(OMe)3 → Hf(CF3)(OMe)2 + OMe", "what": "Loss of OMe from trimethoxo(trifluoromethyl)hafnium as a radical, in the gas", "ligands": {"CF3": "trifluoromethyl", "OMe": "methoxo"}, "about": "Each species is calculated as one uncharged molecule in vacuum, in its lowest form found, whatever its form in a real solid, liquid or vapour. Molecules are chosen to fill series, and some have never been made.", "series": ["Loss of OMe from M(CF3)(OMe)3 as a radical, in the gas", "Loss of X from Hf(CF3)X3 as a radical, in the gas", "Loss of OMe from Hf(OMe)3Z as a radical, in the gas"], "method": {"program": "The DFT code, in Gaussian basis sets, with all electrons and scalar relativity (X2C).", "structures": "Shapes, conformers and spins were searched with the learned potential OrbMol-v2. The lowest few of each spin were then relaxed in PBE0-D3(BJ), which also gave the harmonic vibrations. That used x2c-TZVPPall on C and H, and the energies' basis on other atoms.", "energies": "Single points on those structures, each with a search for lower electronic states, in x2c-TZVPPall (quadruple zeta from K on) with added diffuse functions, and with no counterpoise correction. Open shells are unrestricted, and so is a singlet where that lowers it. Each species has the spin that is lowest in ωB97M-V, which is the main method. ωB97M(2) is a double hybrid. Its second-order term can fail badly for a partly filled d shell, above all in the first row.", "CCSD(T)": "On restricted Hartree–Fock orbitals, in x2c-TZVPPall, plus MP2's change on going to x2c-QZVPPall with added diffuse functions. Hf to Hg instead have cc-pwCVTZ-PP and cc-pwCVQZ-PP, with core potentials. The valence is correlated, with any shells just under it, and the rest is frozen. It isn't extrapolated to a complete basis.", "thermal_terms": "An ideal gas at 1 bar, of rigid rotors with PBE0-D3(BJ)'s unscaled harmonic vibrations. The entropy of modes under about 100 cm⁻¹ is damped by Grimme's formula. Only one conformer counts, so entropies and free energies of floppy molecules are rough. All the methods share these terms, and the spin–orbit shift.", "charges_and_bond_orders": "Intrinsic charges and spin populations come from the DFT code's own form of intrinsic atomic orbitals, and bond orders are Wiberg–Mayer indices in similar orbitals.", "spin_orbit_coupling": "Its shift is that of self-consistent two-component PBE0, in a triple-zeta basis with spin–orbit core potentials on heavy atoms. A light degenerate radical has its first-order lowering instead, and a free F, Cl or Br atom has its hydride's shift plus that lowering (an atom's from the DFT code's built-in PBE atom)."}, "check_against_measurements": "This reaction counts as unchecked, as the check had too few cases like it. On 30 measured transition metals' bond enthalpies (nearly all to F, Cl or methyl, and none of them to Zr or Hf), ωB97M-V is off by a mean of 18 kJ/mol (4.8%), and passes the marks that were set beforehand.", "check_of_the_search": "Of 139 random reactions that were searched again, with 2.5 times the effort and other random starts, 0 of 263 species and 2 of 32 saddles came out over 4 kJ/mol lower. The largest fall in a barrier was 41 kJ/mol (13%). The reaction enthalpies moved by a mean of 0.1 kJ/mol (0.04%). That leaves out 1 whose repeat hadn't ended.", "doubts": ["Some of these results are doubtful; see the notes after them."], "products_less_reactants": {"enthalpy_at_298_K_kJ_per_mol": {"ωB97M-V": 517.8, "PBE0-D3(BJ)": 498.8, "r²SCAN-D4": 497.9, "ωB97M(2)": 523.7, "CCSD(T)": 535.0}, "agreement": "The 5 values agree on its sign. They span 37 kJ/mol, or 7% of ωB97M-V's.", "its_parts_kJ_per_mol": {"ωB97M-V electronic energy": 532.7, "spin–orbit shift": -1.3, "PBE0-D3(BJ) zero-point energy": -14.8, "heating to 298 K": 1.2}, "PBE0-D3(BJ)_entropy_at_298_K_J_per_mol_K": 189, "ωB97M-V_Gibbs_energy_at_1_bar_kJ_per_mol": {"298 K": 462, "500 K": 421, "700 K": 380}, "D3(BJ)_dispersion's_part_of_PBE0's_value_kJ_per_mol": 7.6}, "the_broken_bond_in_PBE0-D3(BJ)": {"ligand": "OMe", "distances_Å": {"Hf–O": 1.898}, "bond_order": 1.04, "relaxed_force_constant_N_per_m": 434, "ligand's_intrinsic_charge_e": -0.34, "ligand's_Bader_charge_e": -0.64, "electronic_energy_to_part_the_unrelaxed_fragments_kJ_per_mol": 533, "their_relaxation_afterwards_kJ_per_mol": {"the rest": -15, "the ligand": -5}}, "ceilings_on_the_rate": {"method": "A rough ceiling, as no path was searched: the equilibrium constant, times the rate at which the two products would rejoin if every collision of hard spheres 5 Å across did so, and at most kT/h. A barrier to rejoining, a change of spin or the need to line up makes the real rate lower, perhaps by powers of ten. It's the forward rate alone, in the high-pressure limit, so a small molecule at a reactor's pressure can be far slower, and a surface far faster. The rates aren't checked against measurements, and an error of 10 kJ/mol changes one 8-fold at 300 °C. The methods share their entropies, whose error can be tenfold too, and isn't in the spread.", "200 °C": {"log10_of_the_rate_per_s": {"ωB97M-V": -37.2, "PBE0-D3(BJ)": -35.1, "r²SCAN-D4": -35.0, "ωB97M(2)": -37.9, "CCSD(T)": -39.1}, "spread_across_methods_in_powers_of_ten": 4.1, "in_ωB97M-V": {"set_by": "the products' parting", "ΔH_kJ_per_mol": 516, "log10_of_the_prefactor_of_exp(−ΔH/RT)_per_s": 19.8}}, "300 °C": {"log10_of_the_rate_per_s": {"ωB97M-V": -27.2, "PBE0-D3(BJ)": -25.4, "r²SCAN-D4": -25.4, "ωB97M(2)": -27.7, "CCSD(T)": -28.8}, "spread_across_methods_in_powers_of_ten": 3.4, "in_ωB97M-V": {"set_by": "the products' parting", "ΔH_kJ_per_mol": 516, "log10_of_the_prefactor_of_exp(−ΔH/RT)_per_s": 19.8}}, "400 °C": {"log10_of_the_rate_per_s": {"ωB97M-V": -20.1, "PBE0-D3(BJ)": -18.7, "r²SCAN-D4": -18.6, "ωB97M(2)": -20.6, "CCSD(T)": -21.5}, "spread_across_methods_in_powers_of_ten": 2.9, "in_ωB97M-V": {"set_by": "the products' parting", "ΔH_kJ_per_mol": 515, "log10_of_the_prefactor_of_exp(−ΔH/RT)_per_s": 19.8}}}, "species": [{"species": "Hf(CF3)(OMe)3", "name": "trimethoxo(trifluoromethyl)hafnium", "formula": "C4H9F3HfO3", "spin": "singlet", "starts_relaxed": {"by the learned potential": 32, "by DFT, until clearly higher": 1}, "in_PBE0-D3(BJ)": {"bonds_to_the_centre": [{"ligand": "CF3", "count": 1, "distances_Å": {"Hf–C": 2.308}, "bond_order": 0.68, "relaxed_force_constant_N_per_m": 168, "ligand's_intrinsic_charge_e": -0.47}, {"ligand": "OMe", "count": 3, "distances_Å": {"Hf–O": 1.898}, "bond_order": 1.04, "relaxed_force_constant_N_per_m": 434, "ligand's_intrinsic_charge_e": -0.34}], "angles_degrees": {"C–Hf–O": [105], "O–Hf–O": [114]}, "centre's_charge_e": {"intrinsic": 1.5, "Bader": 2.58}, "dipole_moment_D": 5.08, "highest_filled_level_eV": -7.83, "orbital_gap_eV": 7.3, "zero_point_energy_kJ_per_mol": 360.4, "entropy_at_298_K_J_per_mol_K": 558, "strongest_harmonic_infrared_bands_[cm⁻¹,km/mol]": [[1043, 460], [1179, 284], [1218, 1316], [3021, 287], [3093, 167]], "atoms_Å": "Hf 0.000 0.000 0.000; F 2.963 -0.314 0.877; C 1.890 -1.130 0.691; F 1.725 -1.785 1.872; F 2.306 -2.078 -0.192; C 0.750 1.419 -2.867; O 0.493 0.795 -1.651; H 1.790 1.255 -3.160; H 0.102 1.016 -3.651; H 0.578 2.496 -2.792; C -2.374 -2.249 -0.311; O -1.328 -1.346 -0.161; H -2.030 -3.262 -0.085; H -3.196 -2.004 0.367; H -2.753 -2.234 -1.337; C -0.679 2.206 2.337; O -0.339 1.253 1.384; H -0.870 3.174 1.865; H -1.576 1.902 2.884; H 0.138 2.328 3.054"}}, {"species": "Hf(CF3)(OMe)2", "name": "dimethoxo(trifluoromethyl)hafnium", "formula": "C3H6F3HfO2", "spin": "doublet", "⟨S²⟩_in_ωB97M-V": 0.751, "starts_relaxed": {"by the learned potential": 32, "by DFT, until clearly higher": 2}, "in_PBE0-D3(BJ)": {"bonds_to_the_centre": [{"ligand": "CF3", "count": 1, "distances_Å": {"Hf–C": 2.327}, "bond_order": 0.63, "relaxed_force_constant_N_per_m": 147, "ligand's_intrinsic_charge_e": -0.51}, {"ligand": "OMe", "count": 2, "distances_Å": {"Hf–O": 1.886}, "bond_order": 1.1, "relaxed_force_constant_N_per_m": 435, "ligand's_intrinsic_charge_e": -0.32}], "angles_degrees": {"C–Hf–O": [116], "O–Hf–O": [123]}, "centre's_charge_e": {"intrinsic": 1.15, "Bader": 2.0}, "centre's_intrinsic_spin_population": 1.02, "dipole_moment_D": 5.02, "highest_filled_level_eV": -5.14, "orbital_gap_eV": 3.38, "zero_point_energy_kJ_per_mol": 250.1, "entropy_at_298_K_J_per_mol_K": 513, "strongest_harmonic_infrared_bands_[cm⁻¹,km/mol]": [[1025, 238], [1180, 239], [1210, 630], [1248, 172], [3028, 166]], "atoms_Å": "Hf 0.000 0.000 0.000; F 2.504 0.390 1.789; C 1.638 -0.633 1.527; F 1.100 -0.962 2.738; F 2.419 -1.686 1.179; C 0.925 1.573 -2.715; O 0.605 0.975 -1.498; H 0.773 0.871 -3.539; H 0.296 2.451 -2.883; H 1.971 1.888 -2.714; C -2.685 -1.845 -0.272; O -1.555 -1.068 -0.026; H -2.640 -2.769 0.311; H -3.587 -1.298 0.012; H -2.752 -2.104 -1.332"}}, {"species": "OMe", "name": "methoxyl radical", "formula": "CH3O", "smiles": "C[O]", "spin": "doublet", "⟨S²⟩_in_ωB97M-V": 0.754}], "notes_on_the_results": {"doubts": ["By the learned potential, Hf(CF3)(OMe)2 has a rearranged form, with 1 C–F bond broken, that is about 193 kJ/mol lower. The values are for the intact form."]}, "run_times": ["search over shapes, conformers and spins, with the learned potential OrbMol-v2, 3 runs (5 to 20 atoms): 16 to 113 s each on 4 vCPUs (AMD EPYC).", "PBE0-D3(BJ) relaxations and vibrations, in the DFT code, 2 runs (15 to 20 atoms): 487 to 1,127 s each on 8 vCPUs (AMD EPYC).", "single points in four functionals, with PBE0's charges and bond orders, in the DFT code, 2 runs (15 to 20 atoms): 274 to 411 s each on 8 vCPUs (AMD EPYC).", "PBE0-D3(BJ) relaxations and vibrations, in the DFT code (5 atoms): 26 s on 4 vCPUs (AMD EPYC).", "single points in four functionals, with PBE0's charges and bond orders, in the DFT code (5 atoms): 17 s on 4 vCPUs (AMD EPYC).", "PBE0 single points without and with spin–orbit coupling, in the DFT code, 2 runs (15 to 20 atoms): 20 to 78 s each on 8 vCPUs (AMD EPYC).", "CCSD(T) in a triple-zeta basis, and MP2 in a quadruple-zeta one, in the DFT code, 2 runs (15 to 20 atoms): 37 to 52 s each on one H200.", "PBE0 single points without and with spin–orbit coupling, in the DFT code (5 atoms): 7 s on 4 vCPUs (AMD EPYC).", "CCSD(T) in a triple-zeta basis, and MP2 in a quadruple-zeta one, in the DFT code (5 atoms): 16 s on 4 vCPUs (AMD EPYC).", "PBE0-D3(BJ) single points of the two unrelaxed fragments, in the DFT code (15 atoms): 35 s on 8 vCPUs (AMD EPYC)."]}